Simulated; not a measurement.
{"material": "amorphous Ge₂₅Sb₂₄Se₃₃Te₁₈", "family": "selector and phase-change alloys", "design": {"base": "Se", "second": "Ge", "second_percent": 25, "third": "Sb", "third_percent": 24, "fourth": "Te", "fourth_percent": 18}, "nominal_atomic_percent": {"Ge": 25.0, "Sb": 24.0, "Se": 33.0, "Te": 18.0}, "method": "One cell of this glass, which learned potentials quenched from the melt and DFT then relaxed. One cell's values scatter about the glass's. The melts were cooled under a load, which was chosen to bring six trial glasses near their measured densities. So fast a quench leaves more disorder than a real glass has, and the composition may really crystallise or unmix. The cells were relaxed in r²SCAN+rVV10 at one k-point, without spin, first by VASP and then more tightly by our DFT code, which moved this cell's atoms by up to 1.00 Å. The density, the neighbours, the spectrum and HSE06's levels are our DFT code's, of the cells as it left them. The moduli, the formation energy and any dielectric constant are VASP's, of the cells as VASP had left them. A cell counts as relaxed if no force is over 0.15 eV/Å. A learned potential proposes how the ions follow a strain or a field, and directions in which it slides are pinned. That can leave one cell's modulus a fifth too high. The moduli are Voigt's averages, an upper bound. Neighbours are counted within 0.4 Å of the sum of their covalent radii but not across four-membered rings, and their means are over the atoms. The mean bond length averages each kind of bond's median. The formation energy is from the elements' crystals and molecules, whose runs had their own cutoff and k-meshes, with no correction. The electrons' responses are plain r²SCAN's. The spectrum is our DFT code's, of independent electrons on a 2×2×2 mesh, with the empty bands raised by HSE06's shift. Tauc's line is fitted where α is 100,000 to 400,000 per cm. The index is at 1550 nm, from that spectrum alone. The index leaves out the defects' absorption, below the Tauc gap or under 0.25 eV in r²SCAN. From that cut up to the foot of the range of Tauc's fit, or to 0.2 eV above the cut if that is higher, ε₂ is capped by a curve of Tauc's form, (1 − cut/E)², which is scaled to meet the spectrum there, so that ε₂ falls to zero with no step. That shape is a choice. The cut, and the share of ε₂ that the cap keeps, are the whole glass's. A nearly gapless cell's index can be a fifth from the others'. In plain r²SCAN this cell's gap is 0.52 eV at Γ, but 0.32 eV on the spectrum's mesh, so a gap at Γ overstates its band gap.", "check_against_measurements": {"summary": "Against measurements on chalcogenide films and glasses, this method's mean error, and its root-mean-square error in a change, were: density 3% low and 4% (32 cases, and 1 with no value); Young's modulus 14% low and 20% (32 cases); index 7% high and 11% (18 cases); dielectric constant κ 4% high and 24% (8 cases, and 2 with no value); Tauc gap 22% low and 29% (27 cases). Over amorphous materials of all sorts, they were 1% high and 2% for 50 bond lengths, and 1% high and 13% for 53 coordination numbers. Between like materials the Tauc gap did no better than predicting no change. There were too few cases to judge dielectric constant κ. No formation energy or thermal conductivity was compared. The check didn't have the cap on the spectrum, or our DFT code's relaxation, spectra and levels, so the errors with those are untested.", "properties": {"density": {"bar": "met", "least_change_taken_as_resolved": "10%"}, "Young's modulus": {"bar": "missed, with an error in a change of 20%, against a bar of 13% and 44% for predicting no change", "least_change_taken_as_resolved": "22%"}, "refractive index": {"bar": "missed, with an error in a change of 11%, against a bar of 3.5% and 22% for predicting no change", "least_change_taken_as_resolved": "13%"}, "mean bond length": {"bar": "missed, with an error in a change of 2.7% among films, against a bar of 2% and 22% for predicting no change", "least_change_taken_as_resolved": "4%"}, "mean coordination number": {"bar": "missed, with an error in a change of 13% (15% among films), against a bar of 10% and 69% for predicting no change", "least_change_taken_as_resolved": "17%"}}, "failed": {"Tauc gap, between like materials": "an error in a change of 29%, against a bar of 9% and 24% for predicting no change"}}, "atoms_in_the_cell": {"Ge": 25, "Sb": 24, "Se": 33, "Te": 18}, "density_g_per_cm3": 5.362, "youngs_modulus_gpa": null, "mean_coordination": 2.78, "mean_bond_length_angstrom": 2.636, "formation_energy_ev_per_atom": -0.065, "refractive_index": 4.226, "tauc_gap_ev": 0.588, "bulk_modulus_gpa": null, "shear_modulus_gpa": null, "hse06_gap_between_levels_at_gamma_ev": 0.769, "failures": ["It gave no response to a field. As VASP had left it, its gap in r²SCAN is under 0.25 eV, which is too narrow for a finite field."], "structure_from_the_learned_potential": {"cubic_cell_side_angstrom": 14.319, "positions_angstrom": {"Ge": [[8.793, 13.21, 6.635], [13.057, 0.754, 8.216], [0.402, 6.796, 0.784], [11.727, 10.458, 7.109], [13.186, 7.106, 7.901], [7.773, 3.45, 10.074], [13.007, 8.93, 3.552], [7.106, 7.416, 4.915], [3.33, 12.919, 11.511], [5.556, 7.99, 13.954], [6.463, 6.927, 1.801], [12.102, 3.711, 14.204], [11.3, 6.762, 6.246], [12.347, 13.726, 5.034], [1.794, 9.848, 1.901], [0.862, 13.223, 11.157], [11.822, 11.659, 9.539], [5.194, 10.415, 0.52], [6.456, 13.42, 1.831], [7.801, 6.246, 7.057], [4.064, 12.485, 13.816], [3.959, 8.822, 5.051], [0.108, 5.501, 9.417], [1.948, 3.515, 1.563], [0.009, 1.85, 12.281]], "Sb": [[2.56, 5.158, 12.37], [3.326, 0.967, 7.224], [8.427, 12.353, 12.557], [7.502, 2.349, 4.02], [3.484, 7.805, 11.7], [4.812, 2.456, 2.856], [6.969, 13.085, 10.005], [14.315, 3.256, 6.623], [13.823, 8.663, 11.437], [6.4, 9.872, 7.9], [10.572, 13.985, 13.491], [12.458, 3.058, 4.413], [4.878, 12.368, 7.758], [9.702, 5.17, 2.431], [2.182, 13.855, 0.889], [8.792, 1.633, 0.191], [6.24, 1.305, 6.443], [4.156, 13.998, 3.062], [1.963, 13.603, 5.283], [7.913, 7.577, 9.449], [8.45, 5.463, 12.916], [3.199, 5.503, 6.58], [5.24, 6.359, 9.777], [12.831, 11.065, 0.372]], "Se": [[0.786, 0.934, 9.91], [9.323, 5.486, 10.222], [8.473, 7.821, 2.928], [11.906, 8.021, 9.772], [6.386, 9.71, 5.177], [9.714, 4.967, 6.427], [3.567, 11.009, 10.097], [13.893, 4.477, 1.638], [10.691, 2.622, 1.737], [9.997, 8.736, 6.624], [12.132, 8.742, 1.185], [7.238, 11.205, 1.544], [1.54, 8.195, 9.873], [13.875, 13.001, 6.742], [11.283, 13.964, 9.567], [3.885, 7.959, 7.5], [6.448, 13.025, 5.621], [8.312, 0.083, 2.993], [0.614, 5.71, 5.857], [14.249, 11.354, 9.951], [4.655, 0.355, 10.668], [1.099, 7.832, 3.03], [5.231, 6.317, 3.865], [3.961, 10.469, 2.633], [13.958, 13.811, 13.075], [8.588, 11.352, 8.306], [7.832, 8.13, 13.122], [2.84, 5.694, 0.63], [8.011, 0.82, 8.287], [10.881, 5.921, 0.184], [10.808, 12.403, 1.283], [7.278, 4.713, 1.178], [12.039, 6.565, 4.004]], "Te": [[1.849, 9.816, 13.663], [10.966, 11.532, 4.734], [14.054, 9.265, 6.729], [5.832, 4.425, 11.833], [2.481, 4.315, 9.101], [0.147, 11.663, 2.75], [5.892, 10.481, 11.096], [10.513, 10.585, 11.563], [13.99, 5.743, 12.085], [2.512, 2.0, 13.602], [2.769, 11.097, 6.354], [12.514, 3.742, 8.777], [6.105, 4.274, 7.431], [6.031, 0.038, 13.737], [13.648, 0.761, 3.216], [2.892, 2.706, 4.962], [9.736, 2.605, 11.989], [10.789, 1.3, 5.941]]}}, "structure_relaxed_by_dft": {"cubic_cell_side_angstrom": 14.4, "positions_angstrom": {"Ge": [[9.02, 13.452, 6.928], [12.937, 0.803, 8.31], [0.308, 6.894, 0.754], [11.754, 10.504, 7.079], [13.085, 7.153, 7.979], [7.77, 3.374, 10.3], [13.103, 9.008, 3.607], [7.113, 7.489, 4.842], [3.189, 12.895, 11.483], [5.573, 8.096, 13.918], [6.412, 7.026, 1.717], [12.19, 3.832, 14.349], [11.291, 6.909, 6.279], [12.324, 13.825, 4.949], [1.81, 9.83, 1.963], [0.739, 13.18, 11.077], [11.824, 11.719, 9.485], [5.161, 10.513, 0.456], [6.365, 13.581, 1.758], [7.813, 6.283, 6.991], [4.006, 12.608, 13.839], [3.969, 8.964, 5.108], [0.404, 5.576, 8.939], [1.906, 3.62, 1.542], [14.13, 1.729, 12.36]], "Sb": [[2.437, 5.253, 12.405], [3.504, 0.945, 8.032], [8.887, 12.224, 12.83], [7.502, 2.363, 4.024], [3.495, 7.85, 11.604], [4.819, 2.536, 2.814], [7.429, 13.015, 10.399], [14.315, 2.988, 6.69], [14.002, 8.544, 11.371], [6.422, 9.825, 7.762], [10.767, 14.234, 13.612], [12.511, 3.091, 4.45], [5.173, 12.432, 7.813], [9.699, 5.226, 2.444], [2.129, 13.937, 0.954], [8.788, 1.645, 0.166], [6.336, 1.277, 6.431], [4.133, 14.128, 3.111], [1.73, 13.841, 5.778], [7.83, 7.486, 9.489], [8.524, 5.579, 13.029], [3.441, 5.041, 6.611], [5.194, 6.217, 9.85], [13.029, 11.161, 0.401]], "Se": [[0.57, 0.909, 9.99], [9.277, 5.47, 10.228], [8.439, 7.923, 2.844], [11.919, 8.158, 9.82], [6.43, 9.826, 5.072], [9.748, 5.071, 6.344], [3.8, 11.006, 10.141], [13.95, 4.539, 1.707], [10.655, 2.711, 1.749], [9.944, 8.868, 6.702], [12.214, 8.885, 1.22], [7.147, 11.36, 1.567], [1.591, 8.177, 9.702], [13.816, 13.023, 6.696], [11.248, 14.037, 9.646], [4.317, 8.246, 7.571], [6.744, 13.093, 5.688], [8.289, 0.167, 2.82], [0.72, 5.461, 6.269], [14.282, 11.397, 9.772], [4.224, 0.445, 10.611], [1.069, 7.867, 3.107], [5.182, 6.457, 3.811], [4.002, 10.42, 2.628], [14.07, 13.711, 13.106], [8.782, 11.627, 8.637], [7.957, 8.226, 13.388], [2.768, 5.825, 0.542], [8.131, 0.998, 8.271], [10.962, 6.04, 0.281], [11.003, 12.579, 1.252], [7.326, 4.814, 1.121], [12.056, 6.736, 4.042]], "Te": [[1.83, 9.657, 13.83], [10.957, 11.598, 4.764], [14.06, 9.249, 6.723], [5.888, 4.518, 12.071], [2.822, 3.618, 8.996], [0.303, 11.8, 2.753], [6.128, 10.589, 11.218], [10.832, 10.585, 11.702], [14.036, 5.719, 12.115], [2.186, 2.088, 13.683], [2.86, 11.355, 6.572], [12.644, 3.697, 8.851], [6.278, 4.206, 7.357], [5.975, 0.041, 13.695], [13.705, 0.823, 3.206], [3.103, 2.691, 5.062], [9.796, 2.662, 12.063], [10.772, 1.321, 5.878]]}}, "structure_as_vasp_had_left_it": {"cubic_cell_side_angstrom": 14.358, "positions_angstrom": {"Ge": [[8.915, 13.4, 6.753], [12.964, 0.754, 8.177], [0.357, 6.951, 0.774], [11.745, 10.446, 7.056], [13.239, 7.023, 7.828], [7.773, 3.364, 10.243], [13.026, 8.984, 3.564], [7.104, 7.495, 4.912], [3.289, 12.887, 11.471], [5.62, 8.06, 13.917], [6.408, 6.977, 1.765], [12.157, 3.724, 14.358], [11.274, 6.82, 6.259], [12.263, 13.756, 4.894], [1.832, 9.83, 2.01], [0.834, 13.168, 11.08], [11.877, 11.633, 9.42], [5.195, 10.473, 0.504], [6.401, 13.497, 1.784], [7.789, 6.279, 7.044], [4.041, 12.55, 13.823], [3.939, 8.942, 5.191], [0.302, 5.594, 9.442], [1.9, 3.633, 1.592], [14.104, 1.745, 12.281]], "Sb": [[2.618, 5.238, 12.458], [3.087, 0.966, 7.103], [8.75, 12.263, 12.595], [7.356, 2.392, 4.158], [3.611, 7.867, 11.688], [4.755, 2.378, 2.798], [7.173, 13.211, 10.18], [14.353, 3.19, 6.751], [13.997, 8.704, 11.338], [6.49, 9.971, 7.93], [10.715, 14.112, 13.564], [12.536, 3.093, 4.475], [4.994, 12.503, 7.881], [9.655, 5.19, 2.484], [2.122, 13.875, 0.927], [8.767, 1.575, 0.236], [6.241, 1.329, 6.599], [4.123, 13.943, 3.097], [1.755, 13.481, 5.289], [7.936, 7.544, 9.501], [8.522, 5.481, 13.022], [3.276, 5.463, 6.568], [5.286, 6.279, 9.885], [12.995, 11.014, 0.233]], "Se": [[0.626, 0.908, 9.946], [9.319, 5.452, 10.272], [8.428, 7.892, 2.894], [12.034, 8.08, 9.735], [6.409, 9.825, 5.227], [9.684, 5.01, 6.32], [3.785, 10.927, 10.144], [13.91, 4.552, 1.723], [10.654, 2.652, 1.814], [9.953, 8.777, 6.751], [12.271, 8.708, 1.115], [7.218, 11.292, 1.563], [1.641, 8.103, 9.765], [13.77, 12.978, 6.628], [11.25, 13.922, 9.515], [4.207, 7.92, 7.559], [6.576, 13.146, 5.718], [8.24, 0.195, 2.946], [0.571, 5.632, 5.944], [14.315, 11.357, 9.744], [4.381, 0.369, 10.591], [1.075, 7.855, 3.129], [5.2, 6.429, 3.852], [4.025, 10.398, 2.693], [14.016, 13.686, 13.061], [8.661, 11.559, 8.474], [7.997, 8.14, 13.357], [2.856, 5.814, 0.632], [8.232, 0.993, 8.278], [10.917, 5.937, 0.273], [10.925, 12.333, 1.15], [7.281, 4.747, 1.183], [11.97, 6.712, 3.99]], "Te": [[1.869, 9.58, 13.839], [10.863, 11.518, 4.76], [14.062, 9.224, 6.62], [5.87, 4.424, 12.051], [2.573, 4.107, 8.983], [0.183, 11.75, 2.619], [6.147, 10.676, 11.232], [10.661, 10.5, 11.501], [14.098, 5.799, 12.151], [2.2, 2.093, 13.688], [2.744, 11.175, 6.639], [12.603, 3.759, 8.895], [6.086, 4.293, 7.316], [5.962, 0.085, 13.726], [13.712, 0.833, 3.197], [2.879, 2.768, 4.888], [9.751, 2.545, 12.03], [10.777, 1.321, 5.886]]}}, "notes_on_the_results": {"why_null": "Values of youngs_modulus_gpa, bulk_modulus_gpa and shear_modulus_gpa that aren't known to be sound are left out."}, "run_times": ["melt and quench on a learned NEP in LAMMPS, and an anneal on PET-MAD-S 1.6, 6 runs (100 atoms): 891 to 1,167 s each on 4 vCPUs (AMD EPYC).", "r²SCAN+rVV10 relaxation in our DFT code, 6 runs (100 atoms): 82 to 282 s each on 8 vCPUs (AMD EPYC).", "r²SCAN optical spectrum and HSE06 levels in our DFT code, 6 runs (100 atoms): 105 to 164 s each on 16 vCPUs (AMD EPYC)."]}